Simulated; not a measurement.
{"formula": "Ca2CuO2Cl", "space_group": "R-3m", "property": "relaxed structure and formation energy", "method": {"name": "r²SCAN", "program": "dft", "known_error": "On oxides and halides in our tests, it missed measured formation enthalpies by 0.07 eV per atom and volumes by 1% on average. Its competing phases and elements may have used any of our builds. Put on one zero, their energies agreed within 0.13 meV per atom in nine of ten, but about one magnetic run in fifty ended in another state."}, "notes": ["A learned potential took the relaxation's first steps, and DFT finished it. No distortion of lower symmetry was looked for, except any that an order of spins or orbitals brings, so the crystal may be unstable against one.", "The hull is built from a list of measured and predicted phases of these elements, in the same method. Most of those were relaxed by a learned potential and then loosely by DFT, which in a few left the potential's cell as it was.", "In our tests the cohesive energies of 22 transition metals missed by 0.4 eV per atom on average, and a compound carries its elements' errors in proportion.", "The formation energy is relative to fcc Ca, fcc Cu, O₂ molecules and Cl₂ molecules.", "Our list of phases has no other structure of this formula, so none was compared.", "r²SCAN binds monovalent Cu in oxides too weakly against divalent Cu and the metal, by about 0.1 eV for each Cu atom in our test against measurement. So it makes Cu₂O unstable against CuO and Cu, though the real one is stable.", "r²SCAN puts Cu's and Ag's filled d levels too high, so such a compound's gap is typically 0.8 to 1.5 eV too narrow, and can close."], "values": {"formation_energy_eV_per_atom": -2.437, "energy_above_hull_meV_per_atom": 2, "cohesive_energy_eV_per_atom": 4.94, "band_gap_eV": 3.17, "gap_is_direct": true, "least_direct_gap_eV": 3.17, "density_g_per_cm3": 3.24, "volume_Å3_per_atom": 18.03, "magnetic_order": "none", "dimensions_of_bonding": 3, "is_polar": false, "nearest_neighbours_Å": {"Cu–O": 1.8, "Ca–O": 2.25, "Ca–Cl": 2.97}, "neighbours": {"Ca": "3 O at 2.25 Å and 3 Cl at 2.97 Å [CaO₃Cl₃ octahedron, angles 78 to 112°]", "Cu": "2 O at 1.80 Å (180° apart)", "O": "1 Cu at 1.80 Å and 3 Ca at 2.25 Å", "Cl": "6 Ca at 2.97 Å"}, "shortest_distances_of_other_pairs_Å": {"Ca–Cu": 3.25, "Ca–Ca": 3.73, "Cu–Cu": 3.73}, "lowest_mixture_of_other_formulas": [{"formula": "Ca3Cu2O4Cl2", "space_group": "I4/mmm", "share_of_atoms": 0.458, "formation_energy_eV_per_atom": -2.225, "structure_is_from": "the Materials Project"}, {"formula": "CaO", "space_group": "Fm-3m", "share_of_atoms": 0.306, "formation_energy_eV_per_atom": -3.219, "structure_is_from": "the Materials Project"}, {"formula": "Ca4OCl6", "space_group": "P6_3mc", "share_of_atoms": 0.153, "formation_energy_eV_per_atom": -2.849, "structure_is_from": "the Materials Project"}, {"formula": "Cu", "share_of_atoms": 0.083}], "energy_above_that_mixture_meV_per_atom": 2}, "structure": {"cell": {"a": 3.73, "c": 26.934}, "sites": [["Ca", "6c", 0, 0, 0.2427], ["Cu", "3a", 0, 0, 0], ["O", "6c", 0, 0, 0.0669], ["Cl", "3b", 0, 0, 0.5]], "relaxed_in": "r²SCAN", "before_relaxation": {"source": "a calculated one, made by putting other elements into a structure from the Materials Project or the Crystallography Open Database and relaxing it with the learned potential PET-OMat", "space_group": "R-3m", "cell": {"a": 3.76, "c": 27.264}, "sites": [["Ca", "6c", 0, 0, 0.243], ["Cu", "3a", 0, 0, 0], ["O", "6c", 0, 0, 0.067], ["Cl", "3b", 0, 0, 0.5]]}}, "notes_on_the_results": {"notes": ["Through its 3 O and 3 Cl, Ca shares edges with 9 Ca, and corners with 3 Ca (Ca–Cl–Ca 180°). That count leaves out Cu.", "The relaxed crystal is itself among the listed phases, one from OQMD.", "No moments survive from a start with parallel spins.", "The band gap is direct, at the zone-boundary point k = (0.5, 0, 0.5). Here k is in the reciprocal axes of the conventional cell."]}, "run_times": {"relaxation_and_ground_state": ["The learned potential PET-MAD, first guess at the structure, which DFT may not use (6 atoms): 8 s on 4 vCPUs (AMD EPYC).", "r²SCAN single point, 2 runs (6 atoms): 3 s (100 k-points, spin-polarised) and 9 s (432 k-points) on 4 vCPUs.", "r²SCAN relaxation (6 atoms, 100 k-points, 5 steps): 4 s on 4 vCPUs (AMD EPYC).", "r²SCAN single point with band energies, 2 runs (6 atoms, 100 k-points): 10 s (bands at 30 k-points) and 16 s (bands at 81 k-points) on 4 vCPUs.", "Together these used 3.3 vCPU-minutes."]}}